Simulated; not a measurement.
{"formula": "Ba3SnTeS4", "space_group": "Cmcm", "property": "point defect", "of": {"defect": "F on Te's site"}, "method": {"name": "r²SCAN+rVV10 supercell at one k-point, searched from several starting structures in PBEsol, corrected for its size, and set against HSE06's band edges", "program": "VASP 6.6.1, with our DFT code for the band edges and the permittivity, and pydefect 0.10.1 for the correction"}, "notes": ["Charges from +1 to −1 were calculated, in a supercell of 54 atoms whose images lie 9.8 Å apart. There, at one mean-value k-point, away from Γ, VASP relaxed 13 defect structures with PBEsol, and then, with r²SCAN+rVV10, the best at each charge that the defect held. A relaxation stops, often at its first step in the second functional, once it is predicted to gain under 4 meV more in the first or 8 meV in the second, and that gain is counted. One that runs out of steps may have up to 50 meV left. The size correction (after Kumagai and Oba) uses a static permittivity of 13 to 27 by axis.", "F₂ is taken as no richer than at 1000 K and 1 bar, and all else is at 0 K.", "The remaining notes are on the crystal's structure and ground state.", "The gap in r²SCAN+rVV10 is typically 20 to 30% too narrow, by our tests.", "With spin–orbit coupling a gap in r²SCAN+rVV10 is usually too narrow, so it needn't be nearer the real one than the gap without."], "caution": "Some of these results are doubtful; see the notes after them.", "structure": {"cell": {"a": 6.968, "b": 16.442, "c": 9.795}, "sites": [["Ba", "4c", 0, 0.0498, 0.25], ["Ba", "8f", 0, 0.3456, 0.0164], ["Sn", "4c", 0, 0.8162, 0.25], ["Te", "4c", 0, 0.504, 0.25], ["S", "8f", 0, 0.1068, 0.5475], ["S", "8g", 0.2264, 0.2313, 0.25]], "relaxed_in": "r²SCAN+rVV10", "starting_structure": "a calculated one from the Open Quantum Materials Database"}, "values": {"host_band_gap_eV": 2.76, "stable_charges": [1, -1], "transition_levels": [{"charges": "+1/-1", "above_valence_band_eV": 1.4, "below_conduction_band_eV": 1.35}], "formation_energy_with_fermi_level_at_valence_band_top_eV": {"+1": 0.17, "-1": 2.98}, "formation_energy_with_fermi_level_in_mid_gap_eV": 1.55, "growth_for_these_energies": {"favours_the_defect": "most", "chemical_potentials_from_elements_at_0_K_eV": {"F": -4.46, "Te": -0.33}, "in_equilibrium_with": ["the phases into which the crystal would decompose, in its place", "solid BaS from the Materials Project", "solid Ba₇Sn₃S₁₃ from the Materials Project", "solid Ba₂SnTe₂S₂ (structure by analogy)", "solid BaSnS₂ from the Materials Project", "solid Ba₂SnS₃F₂ from the Materials Project"]}}, "ground_state": {"method": "r²SCAN+rVV10", "program": "our DFT code", "energy_above_hull_meV_per_atom": 10, "magnetic_order": "none"}, "notes_on_the_results": {"notes": ["Aligned by the mean electrostatic potential, HSE06's valence-band top lies 0.31 eV below r²SCAN+rVV10's, and its conduction-band bottom 0.21 eV above r²SCAN+rVV10's, whose gap is 2.23 eV with the supercell's settings. These values leave out spin–orbit coupling, which narrows the ground state's gap by 0.13 eV. Unless it is said below, a deep level stays put while those edges move, so its depth changes by that edge's shift.", "The level (+1/−1) takes more than one electron at once (negative U), and there the charge 0 lies 0.41 eV higher with its electron self-trapped (and its self-interaction taken out).", "At a charge of +1, it has 3 Ba at 2.61 to 2.73 Å and 1 S at 3.80 Å, where Te had 6 Ba at 3.47 to 3.60 Å and 2 S at 4.19 Å (of which 3 Ba are now 4.76 to 4.95 Å away and 1 S is now 4.48 Å away), and lies 1.5 Å off the site, and 2 S atoms have moved 0.9 to 1.0 Å towards the defect's site. At a charge of −1, it has 3 Ba at 2.60 to 2.70 Å, 1 Sn at 2.63 Å and 4 S at 3.00 to 3.13 Å, where Te had 6 Ba at 3.47 to 3.60 Å and 2 S at 4.19 Å (of which 3 Ba are now 4.95 to 5.43 Å away and 1 S is now 5.43 Å away), and lies 2.2 Å off the site, and one S atom has moved 3.4 Å towards the defect's site.", "These energies put the crystal 10 meV per atom above its competing phases of other formulas, which is within the functional's error, so it is taken as level with them, which narrows the chemical potentials' range or fixes them.", "The following capture's numbers are only for information, and aren't settled, since one of its two states is never stable. At a charge of 0 the defect can capture a hole from the valence-band top, which frees 1.82 eV. The atoms then move, by 9.3 amu^½ Å in mass-weighted distance, and give 1.22 eV to phonons, so the emission peaks at 0.60 eV. Of that relaxation, 0.17 eV is the correction for the cell's size, mostly for the ions' polarisation beyond it. The motion and its forces are only those within the cell. By the forces that set off that motion, the phonons' mean energy is 20 meV, and so the Huang–Rhys factor is 62. That makes the band 0.36 eV wide at half its height in the cold, and 0.61 eV at 300 K. The two states' parabolas cross 0.07 eV up, which is the classical barrier to capture without light. Any error in HSE06's gap passes into these energies. This capture is at the level (+1/0), 1.82 eV above the valence-band top and 0.94 eV below the conduction-band bottom. That isn't among the levels above, since the state at a charge of 0 misses being stable by 0.41 eV where it comes nearest. In that state the electron traps itself. 32% of its orbital is on one Sn, with 42% in all on two S nearby. The Sn's 4 bonds to S, of 2.37 Å, lengthen by between 0.08 and 0.23 Å. The Sn moves 0.39 Å relative to those neighbours.", "At a charge of −1 at least one starting structure didn't settle, or rearranged the whole cell, and is left out.", "With the Fermi level at the valence-band top, the formation energy is 1.99 eV at a charge of 0. By these runs that charge is never stable.", "At a charge of −1 it has moved so far that it is really an interstitial beside a vacancy. Only the nearest neighbours are listed, so longer bonds may be left out. HSE06 often makes so wide a gap too narrow, by a few tenths of an eV or, in the widest, by over 2 eV, so levels may lie further from one edge or both than is given, and one just inside the true gap may be missed. The edges' error also passes into the formation energies of charged states, and of those with a shallow or localised carrier."], "on_the_method": {"known_error": "Twenty donors' levels were 0.15 eV from measured ones on average, but the seven deeper than 0.1 eV were 0.4 off and the worst 1.4; formation energies were 0.5 eV off for Schottky and Frenkel pairs, nearly all in halides, and a like calculation of neutral oxygen vacancies was 0.8 eV off."}}, "run_times": {"this_property": ["Our DFT code, r²SCAN single point, 2 runs (18 atoms): 21 s (72 k-points) and 22 s (24 k-points) on 4 vCPUs (AMD EPYC).", "Our DFT code, r²SCAN single point with band energies (18 atoms, 24 k-points, bands at 49 k-points): 18 s on 16 vCPUs (AMD EPYC).", "Our DFT code, r²SCAN single point with band energies (18 atoms, 24 k-points, bands at 8 k-points): 21 s on 4 vCPUs (AMD EPYC).", "Our DFT code, HSE06 single point (18 atoms, 32 k-points): 1.9 min on 32 vCPUs (Intel Xeon).", "Our DFT code, r²SCAN single point with band energies (18 atoms, 45 k-points, bands at 4 k-points): 22 s on 4 vCPUs (Intel Xeon).", "Our DFT code, r²SCAN DFPT Γ-point phonons, permittivity and Born charges with their ground state (18 atoms, 36 k-points, further k-points of its own for the field's response): 56 s on 16 vCPUs (AMD EPYC).", "Our DFT code, r²SCAN DFPT Γ-point phonons with their ground state (18 atoms, 120 k-points): 73 s on 16 vCPUs (AMD EPYC).", "pydefect, finite-size charge corrections, 23 runs: 2 to 5 s each on 4 vCPUs, summing to 74 s.", "Its runs, timed or not, include those on the perfect crystal, and any on an element, but not those behind its hull of competing phases."]}}